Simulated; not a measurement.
{"formula": "PtSn4", "space_group": "Ccce", "property": "plasma frequency and Fermi velocity", "method": {"name": "r²SCAN", "program": "The DFT code and BoltzTraP2 26.3.1", "known_error": "In our tests on 28 metals, its plasma frequencies missed the measured ones by 13% in the median and were mostly too high, most of all in the magnets Fe and FeSn, at 1.7 and 2.6 times the measured."}, "notes": ["BoltzTraP2 interpolated the bands from 2618 irreducible k-points. The sums over the Fermi surface are at 300 K, without spin–orbit coupling. The plasma frequency is Drude's, unscreened. All electrons are taken to have one mean free path λ, which isn't calculated. Correlations that make electrons heavier are left out.", "The remaining notes are on the crystal's structure and ground state.", "r²SCAN puts grey tin, the reference for Sn, about 0.1 eV per atom too far below white tin, the metal (against the real difference in Mehl et al., arXiv:2010.07168). So a metal's formation energy can be about 0.1 eV too high for each Sn atom, as our fit to measured intermetallics also finds, with a wide scatter. That changes its energy above the hull only where elemental Sn is a competing phase."], "values": {"plasma_frequency_eV": 3.79, "rms_fermi_velocity_1e5_m_per_s": 6.94, "resistivity_times_mean_free_path_1e-16_ohm_m2": 25.1, "lowest_plasma_frequency_eV": 3.6, "highest_plasma_frequency_eV": 4.02, "resistivity_times_mean_free_path_along_best_axis_1e-16_ohm_m2": 23.1, "resistivity_times_mean_free_path_along_worst_axis_1e-16_ohm_m2": 27.0}, "structure": {"origin_choice": 2, "cell": {"a": 6.465, "b": 11.516, "c": 6.433}, "sites": [["Pt", "4a", 0, 0.25, 0.25], ["Sn", "16i", 0.1679, 0.1241, 0.5848]], "relaxed_in": "r²SCAN", "starting_structure": "a measured one from the Crystallography Open Database"}, "ground_state": {"method": "r²SCAN", "program": "dft", "energy_above_hull_meV_per_atom": 43, "magnetic_order": "none"}, "notes_on_the_results": {"notes": ["The plasma frequency is 4.02 eV along c, 3.72 along b and 3.60 along a, with a root mean square of 3.79.", "The resistivity times λ is 23.1 × 10⁻¹⁶ Ω m² along c, 25.6 along b and 27.0 along a, with a harmonic mean of 25.1."]}, "run_times": {"this_property": ["r²SCAN single point with band energies, 10 runs (10 atoms, 200 k-points): from 7 s (bands at 60 k-points) to 82 s (bands at 985 k-points) on 16 vCPUs, summing to 6.2 min.", "BoltzTraP2, band interpolation and Boltzmann transport, 5 runs (10 atoms, 6 bands): from 7 s (60 irreducible k-points) to 52 s (2,618 irreducible k-points) on 4 vCPUs (AMD EPYC), summing to 83 s.", "Together these used 1.7 vCPU-hours."]}}